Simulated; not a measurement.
{"formula": "Hf0.371Zr0.629S2", "space_group": "P-3m1", "property": "random alloy", "of": {"alloy": "Hf1-xZrxS2", "x": 0.629}, "method": {"name": "r²SCAN+rVV10 on a special quasirandom cell of 105 atoms, at 0 K and without the entropy of mixing; the gap is HSE06's without spin–orbit coupling, self-consistent on one k-point, plus what a dense mesh adds in the end members, and with degenerate band edges averaged", "program": "The DFT code, and icet 4.0 for the arrangement", "known_error": "In our tests on 150 semiconductors to which it gave 1 to 4 eV, HSE06 missed the measured gap by 0.3 eV on average, and was up to about 1 eV too narrow in ionic ones; in 15 alloys, mostly of tetrahedral semiconductors, its bowing was 0.2 eV off on average."}, "notes": ["A point with no name holds a band edge of an end member, and in the alloy may lie on a valley's slope.", "The distances are means over each shared site's 6 nearest atoms.", "Our list of phases has no other structure of this formula, so none was compared.", "Coordinates of k are in the reciprocal axes of the conventional cell."], "structure": {"cell": {"a": 3.658, "c": 5.867}, "sites": [[{"Hf": 0.371, "Zr": 0.629}, "1a", 0, 0, 0], ["S", "2d", "1/3", "2/3", 0.2456]], "relaxed_in": "r²SCAN+rVV10", "starting_structure": "one between the relaxed HfS2 and ZrS2, both begun in the structure of HfS2, which is a calculated one from the Materials Project"}, "values": {"band_gap_eV": 1.72, "band_gap_with_spin_orbit_eV": 1.72, "gap_type": "indirect", "valence_top_at": "near k = (0.07, 0.02, 0)", "conduction_bottom_at": "L", "least_direct_gap_at_the_points_calculated_eV": 2.59, "gaps_to_the_conduction_edge_at_other_points_eV": {"M": 1.87, "near k = (0, 0.29, 0.26)": 2.06}, "bowing_at_this_x_eV": 0.1, "end_members_gaps_in_this_structure_eV": {"HfS2": 1.85, "ZrS2": 1.67}, "mixing_energy_meV_per_atom": 0.5, "interaction_parameter_eV_per_shared_site": 0.007, "formation_energy_eV_per_atom": -1.799, "density_g_per_cm3": 4.59, "volume_Å3_per_atom": 22.66, "volume_above_vegards_law_percent": 0.0, "mean_nearest_neighbour_distances_Å": {"Hf–S": 2.54, "Zr–S": 2.56}}, "ground_state": {"method": "r²SCAN+rVV10", "program": "dft", "energy_above_hull_meV_per_atom": 1}, "notes_on_the_results": {"notes": ["The structure is the supercell's average, in HfS2's symmetry, and the atoms lie up to 0.03 Å from its sites. A learned potential took the relaxation's first steps, and DFT finished it.", "The formation energy is relative to ω-Zr (lower in r²SCAN+rVV10 than its usual form), hcp Hf and orthorhombic S₈."]}, "run_times": {"this_property": ["r²SCAN+rVV10 single point, 5 runs (3 atoms): from 2 s (144 k-points) to 11 s (196 k-points, spin-polarised) on 4 vCPUs (AMD EPYC), summing to 26 s.", "r²SCAN+rVV10 relaxation, 4 runs (3 atoms): from 9 s (700 k-points, 5 steps) to 28 s (196 k-points, 9 steps) on 4 vCPUs (AMD EPYC), summing to 70 s.", "r²SCAN+rVV10 relaxation (105 atoms, 2×2×2 k-mesh, 6 steps): 17 min on 16 vCPUs (AMD EPYC).", "r²SCAN+rVV10 single point with band energies, 7 runs (3 atoms): from 2 s (196 k-points, bands at 12 k-points) to 4 s (196 k-points, bands at 119 k-points) on 4 vCPUs (AMD EPYC), summing to 20 s.", "r²SCAN+rVV10 single point with band energies (105 atoms, 1 k-point, bands at 19 k-points): 11 min on 16 vCPUs (AMD EPYC).", "r²SCAN+rVV10+SOC single point with band energies, 3 runs (3 atoms): from 8 s (144 k-points, bands at 11 k-points) to 10 s (35 k-points, bands at 7 k-points) on 4 vCPUs (AMD EPYC), summing to 26 s.", "The learned potential PET-MAD, first guess at the structure, which DFT may not use (3 atoms): 12 s on 4 vCPUs (AMD EPYC).", "The learned potential PET-MAD, relaxations of the shaken end members, with the choice of their supercell (105 atoms): 51 s on 4 vCPUs (AMD EPYC).", "HSE06 single point with band energies, 4 runs (3 atoms, bands at 7 k-points): from 16 s to 32 s (both of those: 35 k-points) on 16 vCPUs (AMD EPYC), summing to 1.8 min.", "icet and the learned potential PET-MAD, search for a special quasirandom structure, and its relaxation to start DFT from (105 atoms): 61 s on 4 vCPUs (AMD EPYC).", "HSE06 single point with unfolded bands (105 atoms, 1 k-point, bands at 6 k-points): 45 min on 32 vCPUs (Intel Xeon).", "Together these used 32 vCPU-hours.", "Of these, the runs added for a random alloy's supercell used 32 vCPU-hours.", "Its runs, timed or not, include those on its pure end members."]}}